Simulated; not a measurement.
{"formula": "VFe4Ir", "space_group": "F-43m", "property": "relaxed structure and formation energy", "method": {"name": "r²SCAN", "program": "dft", "known_error": "On magnetic metals in our tests, it missed measured formation enthalpies by 0.08 eV per atom and volumes by 2% on average. Its competing phases and elements may have used any of our builds. Put on one zero, their energies agreed within 0.13 meV per atom in nine of ten, but about one magnetic run in fifty ended in another state."}, "notes": ["A learned potential took the relaxation's first steps, and DFT finished it. No distortion of lower symmetry was looked for, except any that an order of spins or orbitals brings, so the crystal may be unstable against one.", "The values with spin–orbit coupling rest on a further run, with no atom moved and the spins started along c. All the others leave it out.", "The hull is built from a list of measured and predicted phases of these elements, in the same method. Most of those were relaxed by a learned potential and then loosely by DFT, which in a few left the potential's cell as it was.", "In our tests the cohesive energies of 22 transition metals missed by 0.4 eV per atom on average, and a compound carries its elements' errors in proportion.", "The states at the Fermi level are averaged over about 0.1 eV.", "The formation energy is relative to bcc V, ferromagnetic bcc Fe and fcc Ir.", "Our list of phases has no other structure of this formula, so none was compared.", "r²SCAN puts the magnetic metals Cr, Fe and Co too low in energy beside many of their compounds, so one that has been made can seem unstable, most of all where that element is among its competing phases. In our tests, the formation energies of CoSb, Co₂P, Zr₂Co, HfCo₂, FeGe, FeSi and Cr₃Si lay about 0.1 to 0.2 eV per atom above measured ones, but those of Pt's alloys with Cr or Fe (CrPt₃, FePt, FePt₃ and Fe₃Pt) lay about as far below.", "r²SCAN can give a metal moments that are too large, or that the real one lacks, and can choose the wrong order."], "structure": {"cell": {"a": 6.706}, "sites": [["V", "4a", 0, 0, 0], ["Fe", "16e", 0.625, 0.625, 0.625], ["Ir", "4c", 0.25, 0.25, 0.25]], "relaxed_in": "r²SCAN", "before_relaxation": {"source": "a calculated one from the Alexandria database", "space_group": "F-43m", "cell": {"a": 6.607}, "sites": [["V", "4a", 0, 0, 0], ["Fe", "16e", 0.625, 0.625, 0.625], ["Ir", "4c", 0.25, 0.25, 0.25]]}}, "values": {"formation_energy_eV_per_atom": -0.077, "energy_above_hull_meV_per_atom": 133, "cohesive_energy_eV_per_atom": 5.15, "band_gap_eV": 0.0, "states_at_fermi_level_per_eV_per_atom": 1.08, "unenhanced_sommerfeld_coefficient_mJ_per_K2_per_mol_of_atoms": 2.55, "density_g_per_cm3": 10.28, "volume_Å3_per_atom": 12.56, "magnetic_order": "ferrimagnetic", "kind_of_order_is_decided_in_this_method": true, "net_moment_μB_per_formula_unit": 8.59, "formation_energy_with_spin_orbit_eV_per_atom": -0.079, "band_gap_with_spin_orbit_eV": 0.0, "states_at_fermi_level_with_spin_orbit_per_eV_per_atom": 1.04, "dimensions_of_bonding": 3, "is_polar": false, "nearest_neighbours_Å": {"Fe–Fe": 2.37, "Fe–Ir": 2.78, "V–Fe": 2.78}, "neighbours": {"V": "12 Fe at 2.78 Å and 4 Ir at 2.90 Å", "Fe": "6 Fe at 2.37 Å, 3 Ir at 2.78 Å and 3 V at 2.78 Å [icosahedron]", "Ir": "12 Fe at 2.78 Å and 4 V at 2.90 Å"}, "lowest_mixture_of_other_formulas": [{"formula": "Fe7Ir", "space_group": "Im-3m", "share_of_atoms": 0.381, "formation_energy_eV_per_atom": -0.096, "structure_is_by_analogy": true}, {"formula": "VFe7", "space_group": "I4/mmm", "share_of_atoms": 0.381, "formation_energy_eV_per_atom": -0.08, "structure_is_from": "our own calculations"}, {"formula": "VIr", "space_group": "Cmmm", "share_of_atoms": 0.238, "formation_energy_eV_per_atom": -0.605, "structure_is_from": "the Materials Project"}], "energy_above_that_mixture_meV_per_atom": 133}, "run_times": {"relaxation_and_ground_state": ["The learned potential PET-OMat, first guess at the structure, which DFT may not use (6 atoms): 11 s on 4 vCPUs (AMD EPYC).", "r²SCAN single point (6 atoms, 5×5×5 k-mesh, spin-polarised): 27 s on 4 vCPUs (Intel Xeon).", "r²SCAN relaxation (6 atoms, 8×8×8 k-mesh, spin-polarised, 5 steps): 16 s on 4 vCPUs (Intel Xeon).", "r²SCAN relaxation (6 atoms, 8×8×8 k-mesh, spin-polarised, 10 steps): 18 s on 16 vCPUs (AMD EPYC).", "r²SCAN single point, 12 runs: from 7 s (6 atoms, 9×9×9 k-mesh, light settings) to 66 s (12 atoms, 432 k-points, spin-polarised, light settings) on 4 vCPUs (Intel Xeon), summing to 5.2 min.", "r²SCAN single point, 4 runs (12 atoms, 432 k-points, spin-polarised, light settings): 13 to 89 s each on 16 vCPUs, summing to 2.2 min.", "r²SCAN single point with band energies (6 atoms, 11×11×11 k-mesh, bands at 108 k-points, spin-polarised): 26 s on 4 vCPUs (Intel Xeon).", "r²SCAN single point with density of states (6 atoms, 6×6×6 k-mesh, 12×12×12 k-mesh for the density of states, spin-polarised): 16 s on 4 vCPUs (Intel Xeon).", "r²SCAN+SOC single point with density of states (6 atoms, 6×6×6 k-mesh, 12×12×12 k-mesh for the density of states): 22 s on 16 vCPUs (AMD EPYC).", "Together these used 73 vCPU-minutes."]}}